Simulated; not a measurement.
{"material": "amorphous SiO₂/largely crystalline HfO₂ with an oxide layer of 50% Ba and 50% La, at 3.6×10¹⁴ cations/cm²", "family": "thinner and thicker dipole layers between amorphous silica and largely crystalline hafnia", "design": {"dopant": "La", "codopant": "Ba", "share": 50, "cations": 4}, "added_cations_1e14_per_cm2": {"Ba": 1.81, "La": 1.81}, "method": "Learned potentials made this structure. NEP89 quenched the two films, and PET-MAD relaxed them, and then, with every mass set to 25 u, melted the middle of the stack at 5000 K, held it at 3200 K for 4.5 ps, cooled it to 1400 K in 9 ps and then to 100 K, and relaxed it. r²SCAN at 500 eV (PAW, Γ point, dipole correction) then relaxed it for up to 12 steps, towards 0.12 eV/Å. Atoms tagged 0 stayed where the potentials put them, and those tagged 2 moved as one body. The undoped stacks' and crystalline oxides' values were calculated beforehand in the DFT code, with the same PAW files. A threshold shift is the vacuum step of a blank, which is the same stack with a layer of HfO₂, less this stack's. The blank's layer has as many cations as this one. What HSE06 adds to the blank is taken from a blank with eight. No cell was tested for whether bonds still join the silica to the hafnia.", "check_against_measurements": "At this dose the method failed its check. With La, Al and Y, mean shifts from the blank were 0.165 V off, where predicting no shift gives 0.166, though the three came out in the measured order. From the stack with no layer, which wasn't the check's zero, they were 0.05 V off. The measured values were interpolated or scaled from other doses, and the other elements and quantities are unchecked at this one. No measured shift was compared for Ba. Measured with La alone, in other stacks: −55 mV for each 10¹⁴/cm² (Suarez-Segovia et al., IEEE Electron Device Letters), and −0.35 V from a cap of unknown dose (Sato et al., VLSI Symposium 2008).", "limits": "There is no silicon channel, gate metal or fixed charge, and the layer was put at the interface by hand. The potentials have no explicit long-range electrostatics. PET-MAD's energies favour large dipoles more than r²SCAN's do, so it probably exaggerates differences between layers. The slab's free faces can set its gap. The melt's height is fixed by an assumed volume for each oxide, which the added thickness mostly repeats.", "note": "This is one small glass. Its step scatters from glass to glass by 0.6 to 1.2 V, depending on the layer, so only the mean of many is a prediction. A state's shares are as the DFT code divides it among the atoms, and another division would give other shares.", "zero_of_the_shifts": "The blank only adds HfO₂ to HfO₂, which should shift nothing, yet its vacuum step lies 0.21 ± 0.05 V from that of the stack with no layer, for an unknown cause. So the zero of these shifts is unsure by about that much, and those from the blank were mostly more negative than the measured ones.", "threshold_shift_of_all_cells_V": {"mean": -0.642, "standard_error": 0.069, "cells": 128, "mean_from_the_stack_with_no_layer": -0.429}, "r2SCAN": {"vacuum_step_hafnia_less_silica_eV": -1.534, "slab_gap_eV": 4.017, "highest_filled_state_shares": {"O": 0.96, "Si": 0.04, "Hf": 0.0, "La": 0.0, "Ba": 0.0}, "lowest_empty_state_shares": {"O": 0.4, "Si": 0.0, "Hf": 0.6, "La": 0.0, "Ba": 0.0}, "threshold_shift_V": -0.386, "largest_force_left_eV_per_angstrom": 0.091, "dopants": {"Ba": {"effective_coordination_number": 5.81, "oxygen_bond_angstrom": 2.84, "share_of_its_oxygens_on_Si": 0.58, "share_of_its_oxygens_on_Hf": 0.58}, "La": {"effective_coordination_number": 5.36, "oxygen_bond_angstrom": 2.403, "share_of_its_oxygens_on_Si": 0.82, "share_of_its_oxygens_on_Hf": 0.36}}, "Si_O_Si_bridges": 42, "oxygens_on_one_Si": 12, "O_O_bonds": 0}, "structure_from_the_learned_potentials": {"cell_angstrom": [10.5, 10.5, 28.0], "elements": "O O O O O O O O Si O Si O O O Si O Si O O Si O Si O O Si Si Si O O O Si O O O Si O Si O O O Si O O O O O O O O Si Si Si Si O Si O O O O Si O O Si O Si O Si O O O Si Si Hf O O Hf Hf O O O O Hf O O O O O Hf O Hf O O O O Hf O O Hf O Hf O Hf O O O O O O Hf O O O O Hf Hf Hf O Hf O O Hf O O O Hf O Hf O O O Hf Hf O O Hf O Hf O O O Hf O Hf O La O O Ba Ba La O O O", "tags": "001010101101101100101000000111100101010101101000101000101111001110101011212122221212212111121121211212122211222212112122112122122122112111121211111111111", "positions_angstrom": [[5.346, 7.885, 5.446], [6.791, 5.822, 5.846], [6.624, 7.848, 9.588], [0.037, 2.566, 6.662], [7.087, 5.105, 9.591], [3.437, 4.273, 8.081], [8.102, 6.584, 11.453], [1.665, 0.792, 5.693], [1.229, 9.533, 15.416], [7.826, 0.733, 10.475], [1.586, 2.216, 6.456], [1.582, 2.63, 11.913], [1.34, 8.85, 10.917], [2.336, 8.826, 7.192], [8.711, 0.641, 9.109], [1.424, 3.4, 9.549], [7.77, 0.373, 6.294], [4.191, 5.452, 5.822], [5.719, 3.99, 15.471], [1.474, 7.513, 7.668], [9.696, 2.318, 11.546], [8.383, 5.905, 6.116], [7.542, 0.557, 7.89], [5.347, 9.317, 7.642], [9.937, 8.491, 5.906], [5.214, 8.133, 8.757], [2.143, 9.734, 5.831], [9.392, 4.774, 12.85], [4.732, 8.358, 12.6], [2.826, 6.796, 11.606], [0.31, 10.009, 10.581], [5.153, 6.782, 7.841], [8.458, 3.424, 7.981], [1.374, 0.821, 10.43], [2.932, 2.97, 8.895], [3.562, 0.768, 12.414], [5.375, 6.476, 6.244], [5.402, 6.261, 11.218], [8.534, 5.994, 7.741], [9.592, 2.465, 17.117], [9.028, 3.075, 6.483], [8.033, 3.199, 14.849], [9.588, 4.84, 10.062], [8.937, 9.77, 5.995], [0.279, 6.565, 11.538], [9.098, 7.178, 5.369], [3.725, 9.862, 5.39], [1.899, 6.135, 6.889], [9.78, 9.846, 9.313], [8.52, 4.809, 8.851], [4.314, 7.475, 11.373], [2.922, 4.879, 6.65], [5.168, 9.394, 6.013], [10.449, 7.977, 7.36], [8.711, 0.965, 11.832], [0.84, 8.941, 5.127], [4.115, 8.258, 9.922], [9.881, 1.791, 9.196], [9.881, 10.282, 11.867], [0.441, 2.384, 10.408], [6.382, 10.398, 5.58], [2.355, 1.893, 7.842], [1.497, 7.259, 10.774], [3.662, 2.243, 10.151], [6.683, 2.65, 15.463], [8.192, 1.866, 5.786], [2.735, 1.61, 11.395], [2.261, 3.598, 5.858], [1.605, 7.015, 9.195], [8.988, 4.465, 5.631], [9.459, 5.617, 11.523], [6.818, 6.46, 10.44], [3.899, 2.507, 22.448], [8.087, 1.133, 13.239], [2.61, 4.26, 22.818], [5.528, 7.959, 17.244], [1.233, 4.258, 21.348], [0.111, 9.509, 21.052], [7.891, 6.002, 20.858], [7.885, 9.504, 20.857], [5.9, 1.231, 15.368], [3.896, 9.507, 22.449], [6.569, 6.039, 17.26], [5.364, 6.008, 21.05], [5.05, 7.757, 22.869], [6.74, 4.199, 19.191], [2.637, 9.507, 20.866], [5.579, 4.214, 17.511], [0.431, 4.302, 15.324], [0.272, 4.231, 17.256], [6.942, 2.549, 17.175], [7.855, 7.756, 22.81], [6.765, 0.791, 19.176], [3.962, 4.604, 18.568], [1.232, 7.76, 21.35], [9.385, 6.102, 17.032], [2.604, 0.757, 22.82], [2.932, 9.542, 18.685], [1.445, 7.839, 19.169], [3.901, 6.007, 22.446], [6.839, 9.542, 17.201], [6.484, 4.258, 21.343], [4.304, 9.725, 17.044], [10.296, 7.76, 22.873], [5.052, 4.257, 22.871], [2.607, 7.76, 22.822], [9.293, 0.806, 19.03], [4.03, 0.713, 19.047], [9.144, 9.507, 22.441], [2.641, 6.011, 20.865], [0.114, 2.509, 21.052], [5.36, 9.509, 21.053], [1.583, 2.509, 17.277], [9.146, 2.508, 22.442], [5.516, 0.768, 17.55], [0.221, 0.817, 17.506], [5.047, 0.758, 22.873], [2.894, 2.523, 18.74], [7.854, 0.76, 22.806], [10.294, 0.758, 22.87], [0.106, 7.709, 17.458], [2.508, 9.301, 14.499], [7.857, 4.26, 22.819], [6.732, 7.79, 19.185], [6.477, 0.759, 21.341], [7.888, 2.516, 20.858], [8.158, 9.502, 18.764], [0.116, 6.01, 21.057], [10.298, 4.256, 22.872], [1.523, 0.708, 19.15], [1.231, 0.758, 21.348], [9.146, 6.006, 22.444], [9.262, 4.317, 18.829], [9.237, 7.705, 19.008], [6.48, 7.759, 21.34], [3.947, 7.647, 18.516], [2.649, 6.078, 18.817], [4.956, 7.502, 15.463], [1.507, 4.277, 19.192], [2.639, 2.505, 20.866], [8.078, 6.05, 18.72], [5.361, 2.509, 21.053], [8.274, 2.542, 18.768], [9.623, 9.524, 17.335], [4.613, 10.017, 14.082], [4.409, 2.489, 17.387], [0.48, 0.471, 15.371], [7.816, 5.774, 14.683], [2.547, 6.586, 14.565], [10.115, 2.618, 14.014], [1.551, 6.081, 17.159], [1.652, 9.535, 17.082], [0.416, 8.11, 15.409]]}, "structure_after_r2SCAN": {"cell_angstrom": [10.5, 10.5, 28.0], "elements": "O O O O O O O O Si O Si O O O Si O Si O O Si O Si O O Si Si Si O O O Si O O O Si O Si O O O Si O O O O O O O O Si Si Si Si O Si O O O O Si O O Si O Si O Si O O O Si Si Hf O O Hf Hf O O O O Hf O O O O O Hf O Hf O O O O Hf O O Hf O Hf O Hf O O O O O O Hf O O O O Hf Hf Hf O Hf O O Hf O O O Hf O Hf O O O Hf Hf O O Hf O Hf O O O Hf O Hf O La O O Ba Ba La O O O", "tags": "001010101101101100101000000111100101010101101000101000101111001110101011212122221212212111121121211212122211222212112122112122122122112111121211111111111", "positions_angstrom": [[5.346, 7.885, 5.446], [6.791, 5.822, 5.846], [6.661, 7.908, 9.5], [0.037, 2.566, 6.662], [7.12, 5.156, 9.651], [3.437, 4.273, 8.081], [8.259, 6.848, 11.262], [1.665, 0.792, 5.693], [0.726, 10.095, 15.391], [7.798, 0.802, 10.5], [1.586, 2.216, 6.456], [1.546, 2.775, 11.837], [1.262, 8.876, 10.983], [2.336, 8.826, 7.192], [8.685, 0.671, 9.136], [1.398, 3.417, 9.482], [7.77, 0.373, 6.294], [4.191, 5.452, 5.822], [5.182, 4.612, 15.41], [1.474, 7.513, 7.668], [9.66, 2.426, 11.558], [8.383, 5.905, 6.116], [7.542, 0.557, 7.89], [5.347, 9.317, 7.642], [9.937, 8.491, 5.906], [5.214, 8.133, 8.757], [2.143, 9.734, 5.831], [9.154, 4.97, 12.766], [4.723, 8.605, 12.637], [2.896, 6.929, 11.651], [0.263, 10.062, 10.63], [5.153, 6.782, 7.841], [8.458, 3.424, 7.981], [1.332, 0.866, 10.475], [2.932, 2.97, 8.895], [3.472, 0.887, 12.421], [5.375, 6.476, 6.244], [5.547, 6.471, 11.333], [8.534, 5.994, 7.741], [9.02, 3.102, 17.072], [9.028, 3.075, 6.483], [7.405, 3.623, 14.638], [9.631, 4.895, 10.027], [8.937, 9.77, 5.995], [0.41, 6.513, 11.594], [9.098, 7.178, 5.369], [3.725, 9.862, 5.39], [1.899, 6.135, 6.889], [9.747, 9.877, 9.353], [8.52, 4.809, 8.851], [4.383, 7.637, 11.454], [2.922, 4.879, 6.65], [5.168, 9.394, 6.013], [10.449, 7.977, 7.36], [8.687, 1.078, 11.849], [0.84, 8.941, 5.127], [4.161, 8.31, 9.948], [9.852, 1.822, 9.226], [9.824, 10.367, 11.905], [0.419, 2.46, 10.417], [6.382, 10.398, 5.58], [2.355, 1.893, 7.842], [1.564, 7.31, 10.79], [3.651, 2.274, 10.155], [6.073, 3.23, 15.392], [8.192, 1.866, 5.786], [2.667, 1.705, 11.38], [2.261, 3.598, 5.858], [1.637, 7.068, 9.211], [8.988, 4.465, 5.631], [9.476, 5.746, 11.438], [6.892, 6.582, 10.41], [3.318, 3.186, 22.417], [8.044, 1.326, 13.246], [2.029, 4.94, 22.787], [4.955, 8.586, 17.296], [0.653, 4.938, 21.317], [-0.47, 10.189, 21.021], [7.31, 6.682, 20.826], [7.305, 10.184, 20.826], [5.282, 1.813, 15.357], [3.315, 10.186, 22.418], [6.022, 6.697, 17.236], [4.784, 6.688, 21.019], [4.469, 8.437, 22.838], [6.15, 4.846, 19.145], [2.056, 10.187, 20.834], [5.024, 4.883, 17.433], [-0.283, 5.003, 15.315], [-0.327, 4.9, 17.25], [6.385, 3.204, 17.098], [7.274, 8.435, 22.779], [6.186, 1.477, 19.135], [3.381, 5.305, 18.448], [0.652, 8.44, 21.319], [8.819, 6.747, 17.034], [2.024, 1.437, 22.789], [2.362, 10.202, 18.672], [0.853, 8.499, 19.151], [3.32, 6.686, 22.415], [6.261, 10.18, 17.174], [5.904, 4.938, 21.312], [3.738, 10.351, 17.071], [9.715, 8.439, 22.842], [4.471, 4.937, 22.84], [2.026, 8.44, 22.79], [8.721, 1.47, 19.007], [3.439, 1.397, 19.016], [8.563, 10.186, 22.41], [2.06, 6.69, 20.834], [-0.467, 3.189, 21.021], [4.779, 10.189, 21.022], [1.016, 3.187, 17.229], [8.565, 3.188, 22.411], [4.923, 1.423, 17.516], [-0.344, 1.464, 17.481], [4.466, 1.438, 22.842], [2.32, 3.211, 18.693], [7.273, 1.44, 22.775], [9.713, 1.438, 22.839], [-0.467, 8.373, 17.446], [1.996, 9.787, 14.492], [7.276, 4.94, 22.788], [6.153, 8.453, 19.171], [5.896, 1.439, 21.31], [7.307, 3.196, 20.827], [7.582, 10.174, 18.728], [-0.464, 6.69, 21.026], [9.718, 4.936, 22.841], [0.942, 1.374, 19.105], [0.65, 1.438, 21.317], [8.565, 6.686, 22.413], [8.678, 4.96, 18.807], [8.648, 8.377, 18.978], [5.899, 8.438, 21.309], [3.371, 8.311, 18.566], [2.072, 6.747, 18.789], [4.348, 8.126, 15.532], [0.935, 4.948, 19.169], [2.058, 3.185, 20.835], [7.503, 6.705, 18.692], [4.781, 3.189, 21.021], [7.681, 3.188, 18.725], [9.052, 10.193, 17.314], [4.275, 10.224, 14.199], [3.849, 3.162, 17.37], [0.019, 1.062, 15.368], [7.586, 6.215, 14.549], [1.736, 7.018, 14.489], [9.584, 3.005, 14.057], [0.97, 6.733, 17.129], [1.091, 10.109, 17.066], [-0.182, 8.727, 15.386]]}, "run_times": ["melt and quench of 2 cells with the learned potential PET-MAD, 64 runs (153 atoms): 1,863 to 4,908 s each on 4 vCPUs (AMD EPYC, Intel Xeon).", "r²SCAN relaxation, 128 runs (153 atoms): 119 to 816 s each on 16 vCPUs (AMD EPYC, Intel Xeon).", "HSE06 single point, 4 runs (153 atoms): 329 to 444 s each on 16 vCPUs (AMD EPYC)."]}